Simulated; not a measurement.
{"formula": "InTeS", "space_group": "P2_1/c", "property": "relaxed structure and formation energy", "method": {"name": "r²SCAN+rVV10", "program": "dft", "known_error": "On compounds with a large volume per atom in our tests, it missed measured formation enthalpies by 0.06 eV per atom and volumes by 1.7% on average. Its competing phases and elements may have used any of our builds. Put on one zero, their energies agreed within 0.13 meV per atom in nine of ten, but about one magnetic run in fifty ended in another state."}, "notes": ["DFT took every step of the relaxation. No distortion of lower symmetry was looked for, except any that an order of spins or orbitals brings, so the crystal may be unstable against one.", "The values with spin–orbit coupling rest on a further run, with no atom moved. All the others leave it out.", "The hull is built from a list of measured and predicted phases of these elements, in the same method. Most of those were relaxed by a learned potential and then loosely by DFT, which in a few left the potential's cell as it was.", "The formation energy is relative to fcc In, trigonal Te and orthorhombic S₈.", "Our list of phases has no other structure of this formula, so none was compared."], "caution": "Some of these results are doubtful; see the notes after them.", "structure": {"cell": {"a": 7.084, "b": 5.665, "c": 8.256, "beta": 90.53}, "sites": [["In", "4e", 0.1486, 0.1935, 0.3741], ["Te", "4e", 0.4785, 0.684, 0.6165], ["S", "4e", 0.0533, 0.7498, 0.8772]], "relaxed_in": "r²SCAN+rVV10", "before_relaxation": {"source": "a calculated one from the Alexandria database", "space_group": "P2_1/c", "cell": {"a": 7.258, "b": 5.685, "c": 8.354, "beta": 90.96}, "sites": [["In", "4e", 0.1443, 0.2017, 0.3756], ["Te", "4e", 0.4839, 0.6864, 0.6178], ["S", "4e", 0.0563, 0.7489, 0.8772]]}}, "values": {"formation_energy_eV_per_atom": -0.495, "energy_above_hull_meV_per_atom": 58, "cohesive_energy_eV_per_atom": 3.24, "band_gap_eV": 0.11, "gap_is_direct": false, "least_direct_gap_eV": 0.66, "density_g_per_cm3": 5.5, "volume_Å3_per_atom": 27.61, "magnetic_order": "none", "formation_energy_with_spin_orbit_eV_per_atom": -0.493, "band_gap_with_spin_orbit_eV": 0.12, "least_direct_gap_with_spin_orbit_eV": 0.65, "dimensions_of_bonding": 3, "is_polar": false, "nearest_neighbours_Å": {"In–S": 2.53, "In–Te": 2.73}, "neighbours": {"In": "4 S (2 at 2.53, 1 at 2.60 and 1 at 3.23 Å) and 1 Te at 2.73 Å", "Te": "1 In at 2.73 Å and 1 Te at 2.85 Å (In–Te–Te 95°)", "S": "4 In (2 at 2.53, 1 at 2.60 and 1 at 3.23 Å)"}, "shortest_distances_of_other_pairs_Å": {"In–In": 3.69}, "lowest_mixture_of_other_formulas": [{"formula": "In2S3", "space_group": "I4_1/amd", "share_of_atoms": 0.463, "formation_energy_eV_per_atom": -0.772, "structure_is_from": "the Materials Project"}, {"formula": "In8Te12S3", "space_group": "C2/c", "share_of_atoms": 0.426, "formation_energy_eV_per_atom": -0.457, "structure_is_from": "OQMD"}, {"formula": "Te", "share_of_atoms": 0.111}], "energy_above_that_mixture_meV_per_atom": 58}, "notes_on_the_results": {"notes": ["With a gap as narrow as this crystal's, r²SCAN+rVV10 can put the wrong valley lowest, as it does in Ge.", "Through its 1 Te and 4 S, In shares edges with 4 In, and corners with 4 In (In–S–In 111 to 153°).", "Started from a learned potential's guess instead, DFT relaxes the crystal into another form, which isn't clearly lower.", "No moments survive from a start with parallel spins.", "The band gap is indirect, from the zone-boundary point k = (0.5, 0.5, −0.5) to a point near k = (0.07, 0, −0.01). The least direct gap lies at a point near k = (0.01, 0.17, 0). Here k is in the reciprocal axes of the conventional cell.", "In r²SCAN+rVV10, a gap as narrow as this crystal's is often half the real one, or less."]}, "run_times": {"relaxation_and_ground_state": ["The learned potential PET-MAD, first guess at the structure, which DFT may not use (12 atoms): 20 s on 4 vCPUs (Intel Xeon).", "r²SCAN+rVV10 single point, 4 runs (12 atoms): from 7 s (48 k-points, light settings) to 17 s (32 k-points, spin-polarised) on 4 vCPUs (AMD EPYC), summing to 48 s.", "r²SCAN+rVV10 single point, 5 runs (12 atoms): from 6 s (120 k-points) to 13 s (280 k-points) on 16 vCPUs (AMD EPYC), summing to 42 s.", "r²SCAN+rVV10 relaxation, 3 runs (12 atoms): from 8 s (48 k-points, 7 steps) to 24 s (120 k-points, 10 steps) on 16 vCPUs (AMD EPYC), summing to 45 s.", "r²SCAN+rVV10 single point with band energies, 5 runs (12 atoms, 72 k-points): from 5 s (bands at 10 k-points) to 15 s (bands at 141 k-points) on 16 vCPUs (AMD EPYC), summing to 44 s.", "r²SCAN+rVV10 single point with band energies (12 atoms, 72 k-points, bands at 7 k-points): 14 s on 4 vCPUs (AMD EPYC).", "r²SCAN+rVV10+SOC single point with band energies (12 atoms, 48 k-points, bands at 17 k-points): 14 s on 16 vCPUs (AMD EPYC).", "Together these used 44 vCPU-minutes."]}}